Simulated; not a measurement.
{"formula": "PbFe2(SeO3)4", "space_group": "P1", "property": "orbital make-up of the electronic states", "method": {"name": "r²SCAN+U (U = 2.5 eV on Fe), with Löwdin's projections of the states", "program": "our DFT code", "known_error": "In our tests on eleven compounds of Cr to Ni, VASP's U, which acts on other orbitals than our DFT code's, gave the d states 1 to 9 points more of the valence edge, in one made the lowest empty state another band's, and moved the d states' centre up by up to 0.4 eV and the anion's p down by up to 0.6 in the five where those were compared, while another choice of orbitals often changes a share by 10 to 60% of itself."}, "notes": ["Our DFT code projects the states on free atoms' orbitals, made orthogonal by Löwdin's method, and our own script averages over energy, so counts and shares are approximate.", "A shell's centre is the mean energy of the middle 80% of its filled states, over all its element's atoms, and its marks are the means around their 10% and 90% points. Its count includes its share of the bonds, so a formally empty shell has one too.", "What a shell has below the lowest energy that is counted, as in the 2s bands of N, O and F, is left out, so its count can be short.", "Energies are from the valence-band top, and states are counted down to −12 eV, or −17 for Pb 6s. A shell may have gaps between its marks, so its centre is a mean and needn't be a level. Weight in a distant band can pull a mark far out, and the centre too.", "The U lowers the filled states of the shell that it acts on and raises the empty ones, so these figures depend on its size.", "The shares of the highest filled and the lowest empty state are means over any states that are degenerate with them. Those within 0.3 eV can differ, since a flatter band nearby can outweigh that state.", "The rest of the states lies in shells that aren't named, such as most elements' outer s, or in no orbital, as between the atoms. Most metals' empty p shells aren't projected on, so their neighbours' counts and shares take in part of that weight.", "These states are calculated without spin–orbit coupling, which would split Pb 6p and Se 4p.", "The remaining notes are on the crystal's structure and ground state.", "In our tests on oxides, the gap in r²SCAN with a U missed measured ones by 0.5 eV on average, and was about as often too wide as too narrow.", "r²SCAN+U can choose the wrong magnetic order, or give one to a crystal that really has none."], "structure": {"cell": {"a": 5.252, "b": 6.793, "c": 7.711, "alpha": 94.08, "beta": 91.42, "gamma": 95.36}, "sites": [["Pb", "1a", -0.0318, 0.0023, 0.0056], ["Fe", "1a", 0.053, 0.9929, 0.4888], ["Fe", "1a", 0.5475, 0.4928, 0.9842], ["Se", "1a", 0.0377, 0.4423, 0.7304], ["Se", "1a", 0.0651, 0.5437, 0.2424], ["Se", "1a", 0.5349, 0.7897, 0.6592], ["Se", "1a", 0.5612, 0.1928, 0.3129], ["O", "1a", 0.0399, 0.7037, 0.417], ["O", "1a", 0.0621, 0.2828, 0.5543], ["O", "1a", 0.2061, 0.3423, 0.8929], ["O", "1a", 0.2655, 0.0672, 0.2793], ["O", "1a", 0.3579, 0.9826, 0.6422], ["O", "1a", 0.3768, 0.5958, 0.1938], ["O", "1a", 0.4909, 0.7483, 0.874], ["O", "1a", 0.6255, 0.2419, 0.1013], ["O", "1a", 0.7291, 0.3814, 0.7827], ["O", "1a", 0.7506, 0.0033, 0.3208], ["O", "1a", 0.834, 0.9153, 0.6874], ["O", "1a", 0.8966, 0.6455, 0.0795]], "relaxed_in": "r²SCAN+U (U = 2.5 eV on Fe)", "starting_structure": "a calculated one from the Materials Project"}, "values": {"filled_shells": {"Pb 6s": {"electrons_per_atom": 1.9, "centre_eV": -5.63, "lower_mark_eV": -7.5, "upper_mark_eV": -0.9}, "Pb 6p": {"electrons_per_atom": 0.8, "centre_eV": -3.17, "lower_mark_eV": -7.0, "upper_mark_eV": -1.0}, "Fe 3d": {"electrons_per_atom": 5.6, "centre_eV": -6.01, "lower_mark_eV": -7.4, "upper_mark_eV": -2.1}, "Se 4p": {"electrons_per_atom": 2.1, "centre_eV": -5.05, "lower_mark_eV": -7.0, "upper_mark_eV": -1.4}, "O 2p": {"electrons_per_atom": 4.9, "centre_eV": -3.03, "lower_mark_eV": -6.9, "upper_mark_eV": -0.9}}, "shares_within_0.3_eV_of_the_valence_band_top_percent": {"O 2p": 69, "Se 4p": 9, "Fe 3d": 7, "Pb 6s": 4, "Pb 6p": 1, "the rest": 10}, "shares_within_0.3_eV_of_the_conduction_band_bottom_percent": {"Fe 3d": 89, "O 2p": 7, "Se 4p": 2, "Pb 6p": 1, "the rest": 1}, "shares_of_the_highest_filled_state_percent": {"O 2p": 70, "Se 4p": 9, "Fe 3d": 6, "Pb 6s": 5, "the rest": 10}, "shares_of_the_lowest_empty_state_percent": {"Fe 3d": 91, "O 2p": 5, "Pb 6p": 2, "Se 4p": 1, "the rest": 1}}, "ground_state": {"method": "r²SCAN+U", "program": "our DFT code", "energy_above_hull_meV_per_atom": 0, "magnetic_order": "antiferromagnetic"}, "run_times": {"this_property": ["Our DFT code, r²SCAN+U single point with density of states (38 atoms, 48 k-points, 392-point k-mesh for the density of states, spin-polarised): 15 min on 16 vCPUs (Intel Xeon)."]}}